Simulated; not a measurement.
{"formula": "Ca5(BO3)3F", "space_group": "Cm", "property": "relaxed structure and ground state", "method": {"name": "MS2", "program": "VASP 6.6.1", "in_general": "The crystal is relaxed with density functional theory in VASP, a plane-wave PAW code, using MS2, a meta-GGA functional, with spin. DFT starts from a learned potential's guess (PET-MAD or PET-OMat) where that lies near the starting structure, and from the starting structure too where the guess goes far. A few collinear magnetic orders are tried wherever a moment survives, and the relaxation keeps the starting symmetry unless such an order lowers it. All this is at 0 K, for perfectly ordered crystals, without zero-point energy, spin–orbit coupling, a Hubbard U or long-range dispersion forces. VASP gives the energies, forces and stresses, and our own optimiser moves the atoms and the cell, with the stress corrected for the finite cutoff. In our tests, runs on one structure settled in states up to 0.17 eV per atom apart, and volumes were up to 8% too small."}, "values": {"volume_Å3_per_atom": 12.58, "density_g_per_cm3": 2.9, "formation_energy_eV_per_atom": -3.052, "band_gap_eV": 4.6, "least_direct_gap_eV": 4.6, "magnetic_order": "none"}, "structure": {"cell": {"a": 8.123, "b": 16.043, "c": 3.539, "beta": 100.81}, "sites": [["Ca", "2a", 0, 0, 0], ["Ca", "4b", 0.1115, 0.3822, 0.2923], ["Ca", "4b", 0.2337, 0.1782, 0.6354], ["B", "2a", 0.354, 0, 0.6751], ["B", "4b", 0.4181, 0.3038, 0.0481], ["O", "2a", 0.182, 0, 0.5872], ["O", "4b", 0.0554, 0.1454, 0.0595], ["O", "4b", 0.2627, 0.3268, 0.8463], ["O", "4b", 0.4309, 0.2281, 0.2351], ["O", "4b", 0.4407, 0.0742, 0.7199], ["F", "2a", 0.7951, 0, 0.3918]], "relaxed_in": "MS2", "starting_structure": "a measured one from the Crystallography Open Database", "before_relaxation": {"space_group": "Cm", "cell": {"a": 8.129, "b": 16.051, "c": 3.539, "beta": 100.94}, "sites": [["Ca", "2a", 0, 0, 0], ["Ca", "4b", 0.1125, 0.3825, 0.2958], ["Ca", "4b", 0.2343, 0.1782, 0.6337], ["B", "2a", 0.3556, 0, 0.674], ["B", "4b", 0.42, 0.3043, 0.047], ["O", "2a", 0.1826, 0, 0.581], ["O", "4b", 0.0566, 0.1439, 0.055], ["O", "4b", 0.263, 0.3278, 0.843], ["O", "4b", 0.4359, 0.2293, 0.235], ["O", "4b", 0.444, 0.0737, 0.722], ["F", "2a", 0.7952, 0, 0.388]]}}, "measured": ["Measured at an unlisted temperature: a = 8.129 Å, b = 16.051 Å, c = 3.539 Å and β = 100.94° (Acta Crystallographica C 45, 1861, 1989; COD 2018872). The relaxed volume is 0.1% smaller. In the measured cell, the relaxed fractional coordinates put every atom within 0.04 Å of its measured place."], "notes_on_the_results": {"notes": ["Relaxed Ca₅(BO₃)₃F: space group Cm, 18 atoms in the primitive cell, 12.58 Å³ per atom, 2.90 g/cm³", "Neighbours: Ca1 has 4 O (1 at 2.27, 1 at 2.31 and 2 at 2.38 Å) and 2 F at 2.36 and 2.46 Å [CaO₄F₂ octahedron, angles 81 to 101°]. Ca2 has 5 O at 2.28 to 2.35 Å and 1 F at 2.39 Å [CaO₅F octahedron, angles 80 to 99°]. Ca3 has 8 O (6 at 2.33 to 2.54 and 2 at 2.89 to 3.00 Å). B1 and B2 have 3 O at 1.37 to 1.38 Å. O1 has 1 B at 1.37 Å and 4 Ca (1 at 2.27, 1 at 2.31 and 2 at 2.89 Å). O2, O3 and O5 have 1 B at 1.38 Å and 3 Ca at 2.29 to 2.50 Å. O4 has 1 B at 1.38 Å and 4 Ca (3 at 2.28 to 2.54 and 1 at 3.00 Å). F has 4 Ca (1 at 2.36, 2 at 2.39 and 1 at 2.46 Å). The shortest Ca–B distance is 2.76 Å and Ca–Ca 3.54 Å.", "Formation energy: −3.052 eV per atom, from fcc Ca (space group Fm-3m), α-rhombohedral B (space group R-3m), O₂ molecules and F₂ molecules.", "Magnetism: no moments survive from a start with parallel spins.", "Band gap (MS2): 4.60 eV, direct, at Γ."]}, "run_times": {"this_calculation": ["VASP, MS2 single point (18 atoms, 20 k-points, spin-polarised, light settings): 4.4 min on 4 vCPUs (AMD EPYC).", "VASP, MS2 single point (18 atoms, 84 k-points): 2.6 min on 16 vCPUs (AMD EPYC).", "The learned potential PET-OMat, finite-difference Hessian to precondition DFT's relaxation (18 atoms): 14 s on 4 vCPUs (AMD EPYC).", "VASP, MS2 relaxation (18 atoms, 20 k-points, 3 steps): 3.8 min on 16 vCPUs (AMD EPYC).", "VASP, MS2 single point with band energies (18 atoms, 48 k-points, bands at 109 k-points): 8.2 min on 16 vCPUs (AMD EPYC).", "Together these used 4.2 vCPU-hours."]}}